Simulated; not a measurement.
{"formula": "CoV2Se4", "space_group": "C2/m", "property": "surface energy and band edges", "of": {"face": "(0 0 1)", "termination": "Se, with half a plane of Co at 0.14 Å and V at 1.75 Å beneath it as cut"}, "method": {"name": "r²SCAN on a slab, with HSE06 for the band edges that are marked so", "program": "dft", "known_error": "Magnets with a gap are untested, and on ten faces of other crystals ionisation energies were on average 0.8 eV too low in r²SCAN and 0.4 eV off in HSE06, and up to 1.7 and 1.1 too low."}, "notes": ["The slab was started in the crystal's magnetic order, and no other was tried at the face.", "The band edges given are the crystal's own.", "The surface stress is rough: in our test on one face of a metal, it went from 0.8 to 1.9 N/m with the mesh and the thickness.", "The moments are sizes, for each element's outermost atoms, however deep those lie. Each is within a sphere whose radius is about 0.4 of its atom's shortest bond, so a change in that bond at the face changes the value by that alone.", "The cut isn't flat, but goes round some atoms.", "The cut breaks 12.5 Co–Se (2.51 to 2.60 Å) and 8.4 V–Se (2.66 Å) bonds per nm², besides 4.2 Co–V (2.99 Å) contacts, for the two new faces together.", "The slab's atoms weren't shaken in DFT, so any distortion that orders the orbitals at the face may have been missed. In our tests with a U on six faces whose ions have a choice of orbitals, shaking lowered two surface energies, by 12 and 23%.", "The slab is bare and stoichiometric. A learned potential (PET-OMat) chose its cut and starting positions, from which r²SCAN relaxed it, with its middle held. A reconstruction may have been missed.", "The remaining notes are on the crystal's structure and ground state.", "r²SCAN's large moments can open a gap in a chalcogenide or pnictide of Fe, Co or Ni that is really a metal, as FeSe is, though a real gap may also be over twice as wide.", "r²SCAN can choose the wrong magnetic order, or give one to a crystal that really has none."], "caution": "Some of these results are doubtful; see the notes after them.", "values": {"surface_energy_J_per_m2": 0.71, "ionisation_energy_eV": 5.43, "electron_affinity_eV": 5.31, "ionisation_energy_hse06_eV": 5.77, "electron_affinity_hse06_eV": 4.82, "work_function_eV": 5.52, "gap_at_face_eV": 0.0, "tensile_surface_stress_averaged_over_directions_N_per_m": 1.2, "outer_atoms_move_out_from_slab_middle_A": {"Se": {"least": -0.14, "greatest": 0.07}}, "moment_within_spheres_of_topmost_atoms_μB": {"Co": 2.2, "V": 1.61}, "their_moment_within_spheres_in_the_crystal_μB": {"Co": 2.27, "V": 1.72}}, "structure": {"cell": {"a": 13.133, "b": 3.644, "c": 6.221, "beta": 117.33}, "sites": [["Co", "2a", 0, 0, 0], ["V", "4i", 0.2549, 0, 0.2926], ["Se", "4i", 0.115, 0, 0.4517], ["Se", "4i", 0.3645, 0, 0.0247]], "relaxed_in": "r²SCAN", "starting_structure": "a calculated one from the Materials Project", "slab": {"atoms": 42, "thickness_A": 16.6, "surface_cell": {"a": 3.64, "b": 13.13, "gamma": 90.0}}}, "ground_state": {"method": "r²SCAN", "program": "dft", "energy_above_hull_meV_per_atom": 19, "magnetic_order": "antiferromagnetic", "kind_of_order_is_decided_in_this_method": false}, "notes_on_the_results": {"notes": ["Relaxing forms new Co–Se bonds of 2.43 Å in place of severed ones.", "It moves Se atoms by up to 2.0 Å, so the values are of a face that has rearranged, and may no longer end as it was cut.", "The slab has next to no gap. That may be because its faces have states of their own, but also because its d or f electrons have filled other orbitals than in the crystal, so all its values are doubtful.", "HSE06 was run on a mesh that is coarse for a slab with no gap, so its band edges are less sure.", "In HSE06 the crystal and the slab may have their open shells in different states, so its band edges are less sure.", "The surface stress isn't converged with thickness: a thinner slab gives 0.5 N/m.", "The remaining notes are on the crystal's structure and ground state.", "The magnetic order is undecided, since the lowest states are too close to rank with confidence."]}, "run_times": {"this_property": ["The learned potential PET-OMat, first guess at the structure, which DFT may not use (14 atoms): 9 s on 4 vCPUs (AMD EPYC).", "The learned potential PET-OMat, screening and relaxations of candidate slabs, 4 runs: from 39 s (at most 130 atoms, 1 face) to 3.0 min (at most 96 atoms, 14 faces) on 16 vCPUs, summing to 8.0 min.", "r²SCAN relaxation in a fixed cell, 8 runs (spin-polarised, cell with vacuum): from 32 s (14 atoms, 28 k-points, 6 steps) to 10 min (84 atoms, 20 k-points, 5 steps) on 16 vCPUs (AMD EPYC), summing to 31 min.", "r²SCAN single point, 12 runs (spin-polarised): from 29 s (14 atoms, 64 k-points, cell with vacuum) to 12 min (84 atoms, 45 k-points, cell with vacuum) on 16 vCPUs (AMD EPYC), summing to 35 min.", "r²SCAN single point (14 atoms, 15 k-points, spin-polarised, cell with vacuum): 45 s on 4 vCPUs (AMD EPYC).", "r²SCAN single point with band energies, 3 runs (spin-polarised): from 16 s (14 atoms, 100 k-points, bands at 1 k-point) to 5.1 min (42 atoms, 75 k-points, bands at 21 k-points, cell with vacuum) on 16 vCPUs (AMD EPYC), summing to 7.7 min.", "r²SCAN single point with band energies (14 atoms, 36 k-points, bands at 1 k-point, spin-polarised): 27 s on 4 vCPUs (AMD EPYC).", "HSE06 single point with band energies, 2 runs (14 atoms, 36 k-points, bands at 6 k-points, spin-polarised): 85 s to 2.3 min each on 16 vCPUs (AMD EPYC).", "PBEsol+U single point, 6 runs (14 atoms, 15 k-points, spin-polarised): 10 to 22 s each on 4 vCPUs (AMD EPYC), summing to 94 s.", "PBEsol+U search for the lowest filling of the orbitals (14 atoms, 15 k-points, spin-polarised, light settings): 3.5 min on 4 vCPUs (AMD EPYC).", "HSE06 single point, 2 runs (spin-polarised, cell with vacuum): 3.2 min (14 atoms, 15 k-points) and 30 min (28 atoms, 12 k-points) on 16 vCPUs (AMD EPYC).", "HSE06 single point (56 atoms, 6 k-points, spin-polarised, cell with vacuum): 20 min on 32 vCPUs (AMD EPYC).", "Together these used 43 vCPU-hours.", "These runs were for 3 cuts of its faces together."]}}